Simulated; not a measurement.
{"material": "HfO2 with Cd on 6.25% of the cation sites and compensating vacancies on 3.12% of the O sites, stress-free", "series": ["HfO2 with 2 X on cation sites and 2 anion vacancies, in a cell of 32 formula units, stress-free: the element X changes", "Fluorite oxides with 2 Cd on cation sites and 2 anion vacancies, in a cell of 32 formula units, stress-free: the host changes", "HfO2 with n Cd on cation sites and n anion vacancies, in a cell of 32 formula units, stress-free: the number n changes"], "method": "Plane-wave PAW DFT in our DFT code, with static nuclei, in a neutral periodic cell of 32 formula units, Hf30Cd2O62. Structures were searched with the learned potential PET-MAD, which also proposed the steps, and relaxed on r²SCAN+rVV10's forces at the k-point (¼, ¼, ¼). Values in r²SCAN, PBEsol and LDA are each relaxed again in that functional, on its own lattice, and HSE06's are single points on the r²SCAN+rVV10 structures. Energies, gaps and charges are taken on four k-points that include Γ, after a search for lower electronic states, which also tries spin in the main method, and in the others if the gap is narrow. A gap is between the last filled and the first empty level there, a defect's included. The smooth cutoff is centred at 570 eV, or 510 eV in HSE06. The cell's edges are free and its angles held. The polar phase's long axis is a, its polar and spacer layers alternate along b, and its polar axis is c. Space groups are those of the pure oxides. The starting state was tested for a plateau by relaxing its atoms further, towards 0.001 eV/Å, and then its cell if they moved, and any fall of over 0.5 meV per formula unit was kept. The reversed states and any minimum on a route weren't tested so. The cations are in one fixed quasi-random arrangement. Coordinations are Hoppe's effective ones, with their weighted bond lengths. The dopants' and vacancies' sites aren't searched again in the reversed state, so it can differ in energy. Uniform reversal is a climbing elastic band on which the rows of anions along c are held in step, as is the ions' net shift along a and b. The atoms are otherwise free. A barrier is its top over the starting state. That top wasn't tested for a second unstable direction, so a lower way may lie beside it. The polarisation is half the charge that a reversal moves along c, by Berry phases. Those phases, and the images' and the reversed state's energies, are at (¼, ¼, ¼). The steepest slope is the field along c at which the band's own path would run downhill throughout. Nothing is relaxed in a field, so it only estimates the intrinsic coercive field. Real films switch by nuclei and moving walls, at lower fields. The free path holds no atoms, and its barrier depends on the cell's size. It was searched with PET-MAD, on which its way between the saddles rests. The other methods have only the saddle that is highest in the main one.", "known_errors": ["The checks against measurements give mean differences, for r²SCAN+rVV10 unless another method is named. Our marks were set beforehand. A value's is in brackets, and changes between compositions or stresses have to be within 50% of their size, with 80% going the right way.", "The polarisation by the tetragonal route, against spontaneous ones inferred from Y-doped HfO2 films: 12% off on 3 values (mark 20%). This met our marks.", "That polarisation, against √3 times the remanent one of (111) HfO2 films with Ce, Y or Zr: 2.1 times as large on 5 values (mark 20%); the changes are 46% off; 2 of 2 go the right way. This missed our marks. A remanent value counts only the part of a film that is polar and switches.", "The steepest slope of a uniform reversal's energy against its polarisation, on the route where it's least, against the coercive fields along c of (111) HfO2 films with Ce, Y or Zr: 7.7 times as large on 5 values (mark 50%). This missed our marks. Films switch by nuclei and moving walls.", "Barriers have no measured values. Other dopants weren't checked, nor the effects of vacancies or strain.", "VASP's r²SCAN+rVV10 differs by 4% on 22 barriers (of 74 meV per formula unit on average).", "In undoped crystals, on 24 barriers (of 106 meV per formula unit on average), the differences from the RPA are 5% for r²SCAN+rVV10, 7% for r²SCAN, 5% for PBEsol, 9% for LDA and 12% for HSE06.", "The free path is searched twice, the second time harder, and the lower sound one is kept. ", "Our DFT code warns that the Berry phases' mesh is coarse, but 2×2×4 k-points changed 15 polarisations by 0.3% at most.", "Another quasi-random arrangement of the dopants changed 48 uniform barriers by 11% on average, and 37 meV per formula unit at most."], "starting_state": {"r²SCAN+rVV10": {"a_b_c_A": [5.234, 5.015, 5.082], "volume_per_cation_site_A3": 33.35, "by_element": {"Cd": {"coordination": 5.5, "bond_A": 2.274, "bader_charge_e": 1.32}, "Hf": {"coordination": 6.6, "bond_A": 2.125, "bader_charge_e": 2.72}, "O": {"coordination": 3.4, "bond_A": 2.128, "bader_charge_e": -1.36}}, "mean_anion_shifts_from_fluorite_A": {"tetragonal_along_a": 0.336, "polar_along_c": 0.275, "antipolar_along_c": 0.278}}, "gap_eV": {"r²SCAN+rVV10": 3.54, "HSE06": 4.63}}, "uniform_reversal": {"by the tetragonal structure": {"motion": "The threefold oxygens go back through their fluorite sites, and the same layers end polar.", "barrier_meV_per_formula_unit": {"r²SCAN+rVV10": 60.2, "r²SCAN": 57.2, "PBEsol": 55.5, "LDA": 57.2, "HSE06": 52.1}, "polarisation_uC_per_cm2": {"r²SCAN+rVV10": 46.1, "r²SCAN": 44.5, "PBEsol": 46.4, "LDA": 48.6}, "steepest_slope_as_a_field_there_and_back_MV_per_cm": {"r²SCAN+rVV10": [17.2, 12.0], "r²SCAN": [16.7, 11.5], "PBEsol": [16.3, 11.7], "LDA": [16.4, 12.3]}, "reversed_state's_energy_meV_per_formula_unit": {"r²SCAN+rVV10": 32.8, "r²SCAN": 30.8, "PBEsol": 28.4, "LDA": 29.1}, "r²SCAN+rVV10": {"tetragonal_minimum": "a distorted one, in which only 31% of the Hf and Zr that could have eight bonds keep them", "anions'_mean_travel_against_the_cations_A": 0.509, "effective_charge_of_an_anion_over_that_travel_e": -1.94, "images": {"charge_switched_uC_per_cm2": [0.0, 6.7, 15.7, 26.4, 32.9, 40.4, 46.9, 55.1, 64.1, 72.9, 80.3, 86.9, 92.2], "energy_meV_per_formula_unit": [0.0, 14.8, 44.5, 56.2, 51.0, 39.5, 29.9, 38.5, 53.6, 60.3, 55.6, 40.8, 32.8], "largest_force_left_eV_per_A": 0.04}}, "top": {"r²SCAN+rVV10": {"a_b_c_A": [5.209, 5.066, 5.08], "volume_per_cation_site_A3": 33.51, "by_element": {"Cd": {"coordination": 5.8, "bond_A": 2.265, "bader_charge_e": 1.34}, "Hf": {"coordination": 6.4, "bond_A": 2.12, "bader_charge_e": 2.73}, "O": {"coordination": 3.3, "bond_A": 2.126, "bader_charge_e": -1.36}}, "mean_anion_shifts_from_fluorite_A": {"tetragonal_along_a": 0.281, "polar_along_c": -0.122, "antipolar_along_c": -0.126}}, "gap_eV": {"r²SCAN+rVV10": 4.0, "HSE06": 5.11}}}, "with the layers changing roles": {"motion": "The spacer layers turn polar as the polar ones turn into spacers. Halfway is the Pbcn structure, or the tetragonal one where the antipolar shift vanishes.", "barrier_meV_per_formula_unit": {"r²SCAN+rVV10": 74.4, "r²SCAN": 72.7, "PBEsol": 70.4, "HSE06": 67.4}, "polarisation_uC_per_cm2": {"r²SCAN+rVV10": 49.0, "r²SCAN": 47.0, "PBEsol": 49.1, "LDA": 51.5}, "steepest_slope_as_a_field_there_and_back_MV_per_cm": {"r²SCAN+rVV10": [14.0, 8.9], "r²SCAN": [14.1, 8.4], "PBEsol": [13.5, 8.0], "LDA": [13.5, 8.0]}, "reversed_state's_energy_meV_per_formula_unit": {"r²SCAN+rVV10": 39.7, "r²SCAN": 39.0, "PBEsol": 40.2, "LDA": 42.8}, "antipolar_shift_near_halfway_A": {"r²SCAN+rVV10": 0.06, "r²SCAN": 0.06, "PBEsol": 0.04, "LDA": 0.04}, "r²SCAN+rVV10": {"anions'_mean_travel_against_the_cations_A": 0.539, "effective_charge_of_an_anion_over_that_travel_e": -1.95, "images": {"charge_switched_uC_per_cm2": [0.0, 1.3, 0.4, 2.5, 5.4, 9.1, 14.8, 21.2, 28.8, 39.2, 54.5, 67.7, 70.0, 74.7, 80.7, 86.8, 92.5, 98.0], "energy_meV_per_formula_unit": [0.0, 0.5, 0.1, 1.6, 6.4, 16.0, 32.3, 45.8, 54.9, 58.7, 67.2, 74.3, 74.2, 72.1, 65.2, 54.8, 44.5, 39.7], "largest_force_left_eV_per_A": 0.06}}, "top": {"r²SCAN+rVV10": {"a_b_c_A": [5.196, 5.073, 5.073], "volume_per_cation_site_A3": 33.43, "by_element": {"Cd": {"coordination": 5.9, "bond_A": 2.286, "bader_charge_e": 1.34}, "Hf": {"coordination": 6.4, "bond_A": 2.123, "bader_charge_e": 2.73}, "O": {"coordination": 3.3, "bond_A": 2.13, "bader_charge_e": -1.36}}, "mean_anion_shifts_from_fluorite_A": {"tetragonal_along_a": 0.281, "polar_along_c": -0.091, "antipolar_along_c": 0.115}}, "gap_eV": {"r²SCAN+rVV10": 3.84, "HSE06": 4.94}}}, "across the cation planes": {"motion": "The threefold oxygens go on through a plane of cations, by the Pbcm structure. That moves charge the opposite way to the other two routes.", "barrier_meV_per_formula_unit": {"r²SCAN+rVV10": 155.7, "r²SCAN": 165.0, "PBEsol": 155.4, "LDA": 152.4, "HSE06": 179.9}, "polarisation_uC_per_cm2": {"r²SCAN+rVV10": 63.6, "r²SCAN": 64.7, "PBEsol": 63.5, "LDA": 63.4}, "steepest_slope_as_a_field_there_and_back_MV_per_cm": {"r²SCAN+rVV10": [18.7, 18.7], "r²SCAN": [19.6, 19.6], "PBEsol": [18.9, 18.9], "LDA": [20.5, 20.3]}, "reversed_state's_energy_meV_per_formula_unit": {"r²SCAN+rVV10": 0.1, "r²SCAN": 0.1, "PBEsol": 0.1, "LDA": 0.2}, "r²SCAN+rVV10": {"anions'_mean_travel_against_the_cations_A": 0.679, "effective_charge_of_an_anion_over_that_travel_e": -2.01, "images": {"charge_switched_uC_per_cm2": [0.0, 7.0, 16.6, 29.1, 45.0, 63.6, 82.3, 98.3, 110.7, 120.2, 127.2], "energy_meV_per_formula_unit": [0.0, 9.0, 40.7, 88.4, 135.1, 155.7, 134.9, 87.6, 40.2, 9.2, 0.1], "largest_force_left_eV_per_A": 0.04}}, "top": {"r²SCAN+rVV10": {"a_b_c_A": [5.263, 4.978, 5.002], "volume_per_cation_site_A3": 32.76, "by_element": {"Cd": {"coordination": 4.5, "bond_A": 2.22, "bader_charge_e": 1.31}, "Hf": {"coordination": 6.1, "bond_A": 2.11, "bader_charge_e": 2.71}, "O": {"coordination": 3.1, "bond_A": 2.103, "bader_charge_e": -1.35}}, "mean_anion_shifts_from_fluorite_A": {"tetragonal_along_a": 0.339, "polar_along_c": 0.605, "antipolar_along_c": 0.605}}, "gap_eV": {"r²SCAN+rVV10": 3.36, "HSE06": 4.37}}}}, "easiest_uniform_route": {"r²SCAN+rVV10": "by the tetragonal structure", "r²SCAN": "by the tetragonal structure", "PBEsol": "by the tetragonal structure", "LDA": "by the tetragonal structure", "HSE06": "by the tetragonal structure"}, "lowest_free_path_found": {"search": "PET-MAD relaxed 14 paths, towards 3 reversed states. The one that was kept, by its r²SCAN+rVV10 top, began as the route across the cation planes, taken by single rows of oxygen. It has 8 high summits in PET-MAD, of which r²SCAN+rVV10 refined 2.", "barrier_meV_per_formula_unit": {"r²SCAN+rVV10": 30.5, "r²SCAN": 33.7, "PBEsol": 31.3, "LDA": 31.2, "HSE06": 37.4}, "PET-MAD": {"deepest_well_on_the_way_under_both_polar_states_meV_per_formula_unit": 14}, "r²SCAN+rVV10": {"barrier_eV_per_cell": 0.98, "barrier_over_the_lowest_uniform_one": 0.51, "rows_of_oxygen_at_the_top": {"under a fifth of the way": 6, "on their way": 2, "over four fifths of the way": 0}}, "top": {"r²SCAN+rVV10": {"a_b_c_A": [5.223, 5.0, 5.079], "volume_per_cation_site_A3": 33.16, "by_element": {"Cd": {"coordination": 5.4, "bond_A": 2.276, "bader_charge_e": 1.33}, "Hf": {"coordination": 6.5, "bond_A": 2.123, "bader_charge_e": 2.72}, "O": {"coordination": 3.3, "bond_A": 2.125, "bader_charge_e": -1.36}}, "mean_anion_shifts_from_fluorite_A": {"tetragonal_along_a": 0.34, "polar_along_c": 0.399, "antipolar_along_c": 0.406}}, "gap_eV": {"r²SCAN+rVV10": 3.58, "HSE06": 4.66}}}, "changes": {"from": "HfO2, stress-free", "the barrier to uniform reversal by the tetragonal structure, in meV per formula unit": {"r²SCAN+rVV10": -25.4, "r²SCAN": -27.4, "PBEsol": -24.3, "LDA": -21.7, "HSE06": -28.1, "methods_agree_on_the_sign": "yes"}, "the barrier to uniform reversal with the layers changing roles, in meV per formula unit": "Not compared, as the two cases' bands pass by different structures halfway.", "the barrier to uniform reversal across the cation planes, in meV per formula unit": {"r²SCAN+rVV10": -12.0, "r²SCAN": -17.0, "PBEsol": -15.1, "LDA": -13.8, "HSE06": -20.2, "methods_agree_on_the_sign": "yes"}, "the barrier on the lowest free path found, in meV per formula unit": {"r²SCAN+rVV10": -30.4, "r²SCAN": -31.7, "PBEsol": -28.7, "LDA": -28.5, "methods_agree_on_the_sign": "yes"}, "the polarisation that reverses by the tetragonal structure, in μC/cm²": {"r²SCAN+rVV10": -7.8, "r²SCAN": -7.7, "PBEsol": -8.0, "LDA": -8.3, "methods_agree_on_the_sign": "yes"}, "the polarisation that reverses across the cation planes, in μC/cm²": {"r²SCAN+rVV10": -4.6, "r²SCAN": -4.6, "PBEsol": -4.2, "LDA": -4.0, "methods_agree_on_the_sign": "yes"}}, "r²SCAN+rVV10_structure_at_the_top_by_the_tetragonal_structure": {"cell_A": [[10.418, 0.0, 0.0], [0.0, 10.133, 0.0], [0.0, 0.0, 10.16]], "fractional_positions": {"Cd": "0.9842 0.0085 0.0290; 0.2571 0.5059 0.2766", "Hf": "0.9980 0.0072 0.5358; 0.0173 0.2438 0.2711; 0.0014 0.2590 0.7784; 0.9827 0.5173 0.0336; 0.9873 0.5002 0.5216; 0.0121 0.7516 0.2788; 0.0238 0.7289 0.7711; 0.2535 0.0028 0.2700; 0.2612 0.0014 0.7715; 0.2249 0.2343 0.0076; 0.2392 0.2505 0.5245; 0.2705 0.5108 0.7857; 0.2344 0.7432 0.0325; 0.2371 0.7388 0.5263; 0.4861 0.0098 0.0284; 0.4822 0.0040 0.5191; 0.5053 0.2413 0.2841; 0.5009 0.2560 0.7792; 0.5121 0.5187 0.0162; 0.4859 0.5128 0.5215; 0.5101 0.7393 0.2772; 0.5179 0.7562 0.7707; 0.7573 0.0073 0.2816; 0.7438 0.0252 0.7689; 0.7308 0.2459 0.0366; 0.7489 0.2437 0.5165; 0.7573 0.5061 0.2817; 0.7437 0.4993 0.7583; 0.7429 0.7552 0.0363; 0.7621 0.7648 0.5332", "O": "0.1410 0.1230 0.1498; 0.1035 0.1032 0.3919; 0.1487 0.1065 0.6401; 0.1063 0.1177 0.8900; 0.0884 0.3599 0.1074; 0.1597 0.3479 0.3723; 0.0729 0.3434 0.6105; 0.1654 0.3518 0.8521; 0.1288 0.6189 0.1496; 0.0987 0.6240 0.4119; 0.1433 0.6051 0.6558; 0.1249 0.6041 0.9033; 0.0942 0.8589 0.1344; 0.1737 0.8540 0.3731; 0.0905 0.8503 0.6218; 0.1627 0.8522 0.8689; 0.3833 0.1574 0.1424; 0.3538 0.1332 0.3990; 0.3964 0.1378 0.6486; 0.3530 0.1345 0.8931; 0.4155 0.3863 0.3796; 0.3343 0.3938 0.6276; 0.4007 0.3912 0.9012; 0.3926 0.6263 0.1414; 0.3696 0.6525 0.4059; 0.3948 0.6386 0.6544; 0.3746 0.6479 0.8978; 0.3298 0.9053 0.1039; 0.4234 0.9063 0.3508; 0.3399 0.8907 0.6127; 0.4287 0.9069 0.8581; 0.6308 0.1088 0.1537; 0.6111 0.1106 0.4047; 0.6411 0.1500 0.6547; 0.5982 0.1295 0.9016; 0.5630 0.3603 0.1306; 0.6652 0.3489 0.3731; 0.5857 0.3977 0.6544; 0.6556 0.3755 0.8917; 0.6436 0.6157 0.1456; 0.6050 0.5991 0.3874; 0.6464 0.6414 0.6407; 0.6247 0.6297 0.8914; 0.5772 0.8549 0.1214; 0.6647 0.8506 0.3800; 0.6035 0.8921 0.6377; 0.6872 0.8779 0.8881; 0.8700 0.1544 0.1639; 0.8613 0.1237 0.4095; 0.8928 0.1336 0.6533; 0.8467 0.1460 0.8973; 0.8241 0.4065 0.1112; 0.9114 0.3886 0.3672; 0.8307 0.3892 0.6187; 0.9133 0.4201 0.8616; 0.8859 0.6370 0.1668; 0.8489 0.6259 0.4152; 0.8944 0.6256 0.6583; 0.8899 0.6870 0.9171; 0.8366 0.8910 0.1410; 0.9093 0.8789 0.4009; 0.8556 0.8871 0.6659"}}, "run_times": ["tighter r²SCAN+rVV10 relaxations of the phases in our DFT code, 15 runs (94 atoms): 63 to 529 s each on 8 vCPUs (AMD EPYC, Intel Xeon).", "one route's r²SCAN+rVV10 relaxations and elastic bands in our DFT code, with starts and steps from PET-MAD, 4 runs (94 atoms): 739 to 2,786 s each on 8 vCPUs (AMD EPYC).", "a search for paths with PET-MAD, and its r²SCAN+rVV10 saddles in our DFT code, 2 runs (94 atoms): 1,612 to 2,082 s each on 16 vCPUs (AMD EPYC, Intel Xeon).", "r²SCAN+rVV10 single points in our DFT code, with a search for lower electronic states and Bader charges (94 atoms): 824 s on 16 vCPUs (AMD EPYC).", "the phases, bands and saddle relaxed again in r²SCAN, in our DFT code, with steps from PET-MAD (94 atoms): 2,770 s on 8 vCPUs (AMD EPYC).", "tighter r²SCAN relaxations of the phases in our DFT code (94 atoms): 612 s on 8 vCPUs (Intel Xeon).", "r²SCAN single points in our DFT code, with a search for lower electronic states (94 atoms): 751 s on 16 vCPUs (AMD EPYC).", "the phases, bands and saddle relaxed again in PBEsol, in our DFT code, with steps from PET-MAD (94 atoms): 1,717 s on 8 vCPUs (AMD EPYC).", "tighter PBEsol relaxations of the phases in our DFT code (94 atoms): 241 s on 8 vCPUs (Intel Xeon).", "PBEsol single points in our DFT code, with a search for lower electronic states (94 atoms): 143 s on 16 vCPUs (AMD EPYC).", "the phases, bands and saddle relaxed again in LDA, in our DFT code, with steps from PET-MAD (94 atoms): 2,625 s on 8 vCPUs (AMD EPYC).", "tighter LDA relaxations of the phases in our DFT code (94 atoms): 785 s on 8 vCPUs (Intel Xeon).", "LDA single points in our DFT code, with a search for lower electronic states (94 atoms): 82 s on 16 vCPUs (AMD EPYC).", "HSE06 single points in our DFT code, with a search for lower electronic states (94 atoms): 78 s on one H200.", "r²SCAN+rVV10 single points in our DFT code, with a search for lower electronic states and Berry phases (94 atoms): 1,642 s on 16 vCPUs (AMD EPYC).", "r²SCAN single points in our DFT code, with a search for lower electronic states and Berry phases (94 atoms): 1,524 s on 16 vCPUs (AMD EPYC).", "PBEsol single points in our DFT code, with a search for lower electronic states and Berry phases (94 atoms): 395 s on 16 vCPUs (AMD EPYC).", "LDA single points in our DFT code, with a search for lower electronic states and Berry phases (94 atoms): 616 s on 16 vCPUs (Intel Xeon).", "r²SCAN+rVV10 single points in our DFT code, with a search for lower electronic states, 2 runs (94 atoms): 207 to 225 s each on 16 vCPUs (AMD EPYC)."]}